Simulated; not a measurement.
{"formula": "C4H7Cl3O", "space_group": "P2_1/c", "property": "Bader charges", "method": {"name": "r²SCAN+rVV10, with Bader's analysis of the density", "program": "our DFT code", "known_error": "In our tests on over 100 crystals, our DFT code's and VASP's mean charges of an element differed by 0.01 e in the median, and by about 0.3 e at most, in perchlorates, where our DFT code's match a calculation with all the electrons."}, "notes": ["Sites are numbered by element in the order of the structure's list, and are given only where an element's atoms differ by 0.05 e or more.", "A Bader charge is not an oxidation state: in a salt it's usually smaller, and in an alloy it also counts how the atoms share the space.", "Our own script averages the atoms' charges, and gives any maximum of the density on a bond between two like atoms of a non-metal or metalloid to those atoms.", "The remaining notes are on the crystal's structure and ground state.", "In a crystal of molecules, the gap in r²SCAN+rVV10 was typically 35 to 45% narrower than by G₀W₀ in our tests."], "values": {"mean_charges_e": {"C": 0.31, "H": 0.08, "O": -1.22, "Cl": -0.19}, "charges_of_unlike_sites_e": {"C1": 0.35, "C2": 1.04, "C3": -0.07, "C4": -0.07, "H1": 0.23, "H2": 0.05, "H3": 0.05, "H4": 0.04, "H5": 0.04, "H6": 0.05, "H7": 0.08}, "mean_basin_volumes_Å3": {"C": 8.7, "H": 6.5, "O": 17.9, "Cl": 28.5}}, "structure": {"cell": {"a": 5.769, "b": 13.119, "c": 11.258, "beta": 119.79}, "sites": [["C", "4e", 0.1204, 0.1874, 0.0557], ["C", "4e", 0.1005, 0.0117, 0.7701], ["C", "4e", 0.1381, 0.5094, 0.8716], ["C", "4e", 0.3699, 0.0116, 0.7804], ["H", "4e", 0.1073, 0.1049, 0.0479], ["H", "4e", 0.1277, 0.5722, 0.9328], ["H", "4e", 0.1364, 0.0615, 0.4224], ["H", "4e", 0.322, 0.5143, 0.8674], ["H", "4e", 0.3891, 0.5569, 0.2302], ["H", "4e", 0.387, 0.0769, 0.7249], ["H", "4e", 0.5292, 0.014, 0.8867], ["O", "4e", 0.0752, 0.0127, 0.8714], ["Cl", "4e", 0.1402, 0.2236, 0.212], ["Cl", "4e", 0.1707, 0.7381, 0.5856], ["Cl", "4e", 0.4099, 0.2271, 0.0517]], "relaxed_in": "r²SCAN+rVV10", "starting_structure": "a measured one from the Crystallography Open Database"}, "ground_state": {"method": "r²SCAN+rVV10", "program": "our DFT code", "energy_above_hull_meV_per_atom": 195, "magnetic_order": "none"}, "notes_on_the_results": {"notes": ["The remaining notes are on the crystal's structure and ground state.", "Its volume ends 8% smaller than in the measured structure from which it began. The calculation leaves out thermal and zero-point expansion."]}, "run_times": {"this_property": ["Our DFT code, r²SCAN+rVV10 single point with Bader charges (60 atoms, 60 k-points): 27 s on 16 vCPUs (AMD EPYC)."]}}